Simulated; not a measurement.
{"formula": "EuRe2O8", "space_group": "P-3m1", "property": "Mössbauer parameters", "of": {"nucleus": "151Eu"}, "method": {"name": "r²SCAN+rVV10", "program": "dft", "known_error": "In our tests its isomer shifts missed 26 measured ones by 1.3 mm/s on average, of a range of 14."}, "notes": ["The parameters are for atoms at rest. Velocities are for the γ ray of 21.54 keV. The coupling is eQVzz, for the ground level's tabulated quadrupole moment Q of +903 mb (Stone, IAEA, INDC(NDS)-0833, 2021).", "The isomer shift is against EuF₃, from the density at the nucleus by a straight line that is fitted to the measured shifts of 26 sites. It spreads the shifts of Eu(II) about half as widely again as they are measured. For Eu(III) it has held only in oxides and a fluoride. Beside Cl and Br, r²SCAN left that ion partly divalent, and its shift 4 mm/s too low. We haven't compared this nucleus's calculated couplings with measured ones.", "Spin–orbit coupling is left out, which can move the gradients at and beside Eu and Re. In our tests it moved some heavy elements' by next to nothing, and Bi's in Bi₂Se₃ by over half.", "The gradients are those of the magnetic state, whose order, uneven filling of the orbitals or slight distortion can give a site a gradient or an asymmetry that the structure's symmetry forbids.", "The remaining notes are on the crystal's structure and ground state.", "r²SCAN can make the volume of a compound of divalent Eu 5% too small.", "r²SCAN puts europium's filled 4f states too high, so the real gap may be much wider than r²SCAN's.", "r²SCAN+rVV10 can choose the wrong magnetic order, or give one to a crystal that really has none."], "caution": "The crystal's structure or ground state is in some doubt; see the notes after the results.", "structure": {"cell": {"a": 6.465, "c": 4.835}, "sites": [["Eu", "1a", 0, 0, 0], ["Re", "2d", "1/3", "2/3", 0.3632], ["O", "2d", "1/3", "2/3", 0.7175], ["O", "6i", 0.1852, 0.8148, 0.2552]], "relaxed_in": "r²SCAN+rVV10", "starting_structure": "a calculated one from the Alexandria database"}, "values": {"sites": {"Eu": {"isomer_shift_mm_per_s": -10.3, "quadrupole_coupling_mm_per_s": 13.32, "Vzz_1e21_V_per_m2": 10.6, "asymmetry": 0, "Vzz_axis": "along c"}}}, "ground_state": {"method": "r²SCAN+rVV10", "program": "dft", "energy_above_hull_meV_per_atom": 2, "magnetic_order": "ferromagnetic", "kind_of_order_is_decided_in_this_method": false}, "notes_on_the_results": {"notes": ["No hyperfine field is given, since in our tests at Eu and Gd its contact part was 3 to 8 times the whole measured field.", "The remaining notes are on the crystal's structure and ground state.", "The crystal's relaxation moved far from the starting structure.", "The magnetic order is undecided, since the lowest states are too close to rank with confidence."]}, "run_times": {"this_property": ["r²SCAN+rVV10 single point with electric field gradients, 2 runs (11 atoms, spin-polarised): 37 s (576 k-points) and 56 s (1,300 k-points) on 16 vCPUs (Intel Xeon)."]}}